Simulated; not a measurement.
{"formula": "ZrIrSn", "space_group": "P-62c", "property": "cell", "units": {"volume": "Å³ per atom", "a": "Å", "c": "Å"}, "notes": ["A calculated cell leaves out zero-point and thermal expansion, unless its method names them.", "The starting structure is a calculated one from the Materials Project, with 18 atoms in the primitive cell.", "A method without structure_from relaxed the crystal itself. Its time sums all of its runs on this crystal, with any search of magnetic orders. A method with structure_from starts from that ground state, whose runs its time leaves out, and so does one with relaxed_again_from, which then relaxes the crystal by its own method. Runs on elements and free atoms, which many crystals share, are mostly left out too. Machines differ, so like runs' times can differ severalfold. K-points are counted before symmetry."], "calculated": {"learned potentials": [{"method": "MACE-MPA-0 (a learned potential that was trained on PBE), at its own relaxed structure and not DFT's", "program": "UPET 0.3.1; MACE 0.3.16; ASE 3.30", "calculation": "a look by learned potentials", "values": {"volume": 19.44}, "vCPU_hours": 0.53, "longest_run": "The learned potentials MACE-MPA-0, PET-MAD, PET-OMat and PET-OMATPES, relaxation in each (8 atoms): 36 s on 4 vCPUs (AMD EPYC)", "time_is_shared_with": ["PET-MAD", "PET-OMATPES", "PET-OMat"]}, {"method": "PET-MAD (a learned potential that was trained on r²SCAN), at its own relaxed structure and not DFT's", "program": "UPET 0.3.1; MACE 0.3.16; ASE 3.30", "calculation": "a look by learned potentials", "values": {"volume": 19.19}, "vCPU_hours": 0.53, "longest_run": "The learned potentials MACE-MPA-0, PET-MAD, PET-OMat and PET-OMATPES, relaxation in each (8 atoms): 36 s on 4 vCPUs (AMD EPYC)", "time_is_shared_with": ["PET-OMATPES", "PET-OMat", "MACE-MPA-0"]}, {"method": "PET-OMat (a learned potential that was trained on PBE), at its own relaxed structure and not DFT's", "program": "UPET 0.3.1; MACE 0.3.16; ASE 3.30", "calculation": "a look by learned potentials", "values": {"volume": 19.49}, "vCPU_hours": 0.53, "longest_run": "The learned potentials MACE-MPA-0, PET-MAD, PET-OMat and PET-OMATPES, relaxation in each (8 atoms): 36 s on 4 vCPUs (AMD EPYC)", "time_is_shared_with": ["PET-MAD", "PET-OMATPES", "MACE-MPA-0"]}, {"method": "PET-OMATPES (a learned potential that was trained on r²SCAN), at its own relaxed structure and not DFT's", "program": "UPET 0.3.1; MACE 0.3.16; ASE 3.30", "calculation": "a look by learned potentials", "values": {"volume": 19.26}, "vCPU_hours": 0.53, "longest_run": "The learned potentials MACE-MPA-0, PET-MAD, PET-OMat and PET-OMATPES, relaxation in each (8 atoms): 36 s on 4 vCPUs (AMD EPYC)", "time_is_shared_with": ["PET-MAD", "PET-OMat", "MACE-MPA-0"]}], "the local density approximation": [{"method": "LDA", "program": "our DFT code", "values": {"volume": 18.41, "a": 7.266, "c": 7.247}, "vCPU_hours": 1.5, "longest_run": "Our DFT code, LDA single point (36 atoms, 108 k-points, spin-polarised, light settings): 2.5 min on 16 vCPUs (Intel Xeon)"}], "GGAs": [{"method": "BLYP", "program": "our DFT code", "values": {"volume": 20.4, "a": 7.479, "c": 7.581}, "vCPU_hours": 0.41, "longest_run": "Our DFT code, BLYP single point (18 atoms, 7×7×7 k-mesh): 41 s on 4 vCPUs (AMD EPYC)"}, {"method": "PBE", "program": "VASP 6.6.1", "values": {"volume": 19.46, "a": 7.391, "c": 7.404}}, {"method": "PBE", "program": "our DFT code", "values": {"volume": 19.46, "a": 7.393, "c": 7.401}, "vCPU_hours": 0.35, "longest_run": "Our DFT code, PBE single point (18 atoms, 7×7×7 k-mesh): 41 s on 4 vCPUs (AMD EPYC)"}, {"method": "PBEsol", "program": "our DFT code", "values": {"volume": 18.79, "a": 7.316, "c": 7.299}, "vCPU_hours": 1.2, "longest_run": "Our DFT code, PBEsol single point (36 atoms, 108 k-points, spin-polarised, light settings): 88 s on 16 vCPUs (Intel Xeon)"}, {"method": "PBEsol", "program": "VASP 6.6.1", "values": {"volume": 18.79, "a": 7.315, "c": 7.299}}, {"method": "revPBE", "program": "our DFT code", "values": {"volume": 19.71, "a": 7.421, "c": 7.44}, "vCPU_hours": 0.42, "longest_run": "Our DFT code, revPBE single point (18 atoms, 7×7×7 k-mesh): 38 s on 4 vCPUs (AMD EPYC)"}, {"method": "RPBE", "program": "our DFT code", "values": {"volume": 19.81, "a": 7.432, "c": 7.455}, "vCPU_hours": 0.35, "longest_run": "Our DFT code, RPBE single point (18 atoms, 7×7×7 k-mesh): 36 s on 4 vCPUs (AMD EPYC)"}], "GGAs with dispersion forces": [{"method": "BEEF-vdW", "program": "VASP 6.6.1", "values": {"volume": 19.58, "a": 7.421, "c": 7.389}}, {"method": "optB86b-vdW", "program": "VASP 6.6.1", "values": {"volume": 19.1, "a": 7.353, "c": 7.342}}, {"method": "optB88-vdW", "program": "VASP 6.6.1", "values": {"volume": 19.44, "a": 7.387, "c": 7.403}}, {"method": "PBE+D3", "program": "our DFT code", "values": {"volume": 18.87, "a": 7.334, "c": 7.294}, "vCPU_hours": 0.34, "longest_run": "Our DFT code, PBE+D3 single point (18 atoms, 7×7×7 k-mesh): 38 s on 4 vCPUs (AMD EPYC)"}, {"method": "rev-vdW-DF2", "program": "VASP 6.6.1", "values": {"volume": 19.15, "a": 7.359, "c": 7.349}}, {"method": "revPBE+D3", "program": "our DFT code", "values": {"volume": 18.61, "a": 7.31, "c": 7.24}, "vCPU_hours": 0.34, "longest_run": "Our DFT code, revPBE+D3 single point (18 atoms, 7×7×7 k-mesh): 39 s on 4 vCPUs (AMD EPYC)"}, {"method": "rVV10", "program": "VASP 6.6.1", "values": {"volume": 19.93, "a": 7.462, "c": 7.44}}, {"method": "vdW-DF-cx", "program": "VASP 6.6.1", "values": {"volume": 18.87, "a": 7.327, "c": 7.305}}, {"method": "vdW-DF2", "program": "VASP 6.6.1", "values": {"volume": 20.98, "a": 7.564, "c": 7.621}}, {"method": "vdW-DF3-opt2", "program": "VASP 6.6.1", "values": {"volume": 19.09, "a": 7.352, "c": 7.341}}], "meta-GGAs": [{"method": "LAK", "program": "VASP 6.6.1", "values": {"volume": 19.83, "a": 7.411, "c": 7.505}, "notes_on_the_results": {"notes": ["With the PAW file Sn_sv_GW, LAK's forces can be rough on this run's grid, so the atoms' positions and the cell may be slightly off."]}}, {"method": "MS2", "program": "VASP 6.6.1", "values": {"volume": 18.87, "a": 7.32, "c": 7.321}}, {"method": "OFR2", "program": "VASP 6.6.1", "values": {"volume": 18.95, "a": 7.314, "c": 7.364}}, {"method": "r²SCAN", "program": "our DFT code", "values": {"volume": 19.21, "a": 7.343, "c": 7.405}, "vCPU_hours": 0.52, "longest_run": "Our DFT code, r²SCAN single point (18 atoms, 5×5×5 k-mesh, spin-polarised, light settings): 39 s on 4 vCPUs (AMD EPYC)"}, {"method": "r²SCAN", "program": "VASP 6.6.1", "values": {"volume": 19.22, "a": 7.346, "c": 7.404}}, {"method": "r²SCAN", "program": "ABINIT 10.8.3", "values": {"volume": 19.21, "a": 7.345, "c": 7.401}}, {"method": "r²SCAN+D3", "program": "our DFT code", "values": {"volume": 18.95, "a": 7.316, "c": 7.358}, "vCPU_hours": 0.74, "longest_run": "Our DFT code, r²SCAN+D3 single point with band energies (18 atoms, 162 k-points, bands at 80 k-points): 57 s on 16 vCPUs (Intel Xeon)"}, {"method": "r²SCAN+D4", "program": "our DFT code", "values": {"volume": 19.07, "a": 7.328, "c": 7.38}, "vCPU_hours": 0.49, "longest_run": "Our DFT code, r²SCAN+D4 single point with band energies (18 atoms, 162 k-points, bands at 80 k-points): 41 s on 16 vCPUs (Intel Xeon)"}, {"method": "r²SCAN+rVV10", "program": "our DFT code", "values": {"volume": 19.03, "a": 7.325, "c": 7.371}, "vCPU_hours": 0.75, "longest_run": "Our DFT code, r²SCAN+rVV10 relaxation (18 atoms, 5×5×5 k-mesh, 6 steps): 53 s on 16 vCPUs (Intel Xeon)"}, {"method": "SCAN", "program": "VASP 6.6.1", "values": {"volume": 18.95, "a": 7.295, "c": 7.399}}], "hybrid functionals": [{"method": "B3LYP", "program": "our DFT code", "values": {"volume": 19.74, "a": 7.403, "c": 7.486}, "vCPU_hours": 12, "longest_run": "Our DFT code, B3LYP relaxation (18 atoms, 4×4×4 k-mesh, 6 steps): 8.4 min on 32 vCPUs (Intel Xeon)"}, {"method": "HSE06", "program": "our DFT code", "values": {"volume": 18.98, "a": 7.326, "c": 7.349}, "vCPU_hours": 10, "longest_run": "Our DFT code, HSE06 single point (18 atoms, 4×4×4 k-mesh, spin-polarised): 6.3 min on 32 vCPUs (AMD EPYC)"}, {"method": "HSE06", "program": "VASP 6.6.1", "values": {"volume": 18.99, "a": 7.327, "c": 7.352}}, {"method": "HSE06+D3", "program": "our DFT code", "values": {"volume": 18.22, "a": 7.245, "c": 7.213}, "vCPU_hours": 9.6, "longest_run": "Our DFT code, HSE06+D3 relaxation (18 atoms, 4×4×4 k-mesh, 8 steps): 7.8 min on 32 vCPUs (AMD EPYC)"}, {"method": "HSEsol", "program": "our DFT code", "values": {"volume": 18.58, "a": 7.279, "c": 7.288}, "vCPU_hours": 10.0, "longest_run": "Our DFT code, HSEsol relaxation (18 atoms, 4×4×4 k-mesh, 7 steps): 7.9 min on 32 vCPUs (Intel Xeon)"}, {"method": "PBE0", "program": "our DFT code", "values": {"volume": 18.98, "a": 7.328, "c": 7.344}, "vCPU_hours": 14, "longest_run": "Our DFT code, PBE0 relaxation (18 atoms, 4×4×4 k-mesh, 6 steps): 15 min on 32 vCPUs (Intel Xeon)"}, {"method": "r²SCAN0", "program": "our DFT code", "values": {"volume": 18.87, "a": 7.303, "c": 7.354}, "vCPU_hours": 10, "longest_run": "Our DFT code, r²SCAN0 relaxation (18 atoms, 4×4×4 k-mesh, 6 steps): 5.8 min on 32 vCPUs (AMD EPYC)"}, {"method": "r²SCANh", "program": "our DFT code", "values": {"volume": 19.07, "a": 7.326, "c": 7.386}, "vCPU_hours": 6.2, "longest_run": "Our DFT code, r²SCANh relaxation (18 atoms, 4×4×4 k-mesh, 4 steps): 3.2 min on 32 vCPUs (AMD EPYC)"}]}, "without_a_value": [{"methods": ["AM05 in VASP"], "why": "It gave no result. The electrons did not reach self-consistency."}, {"methods": ["revTPSS in VASP"], "why": "Our set-up doesn't run it."}, {"methods": ["r²SCAN-L in VASP"], "why": "Our set-up doesn't run it."}]}